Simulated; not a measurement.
{"formula": "Ba3Sr2Ca2", "space_group": "C2/m", "property": "relaxed structure and formation energy", "method": {"name": "r²SCAN", "program": "dft", "known_error": "On alloys and other crystals with few anions or none in our tests, it missed measured formation enthalpies by 0.05 eV per atom and volumes by 1.5% on average. Its competing phases and elements may have used any of our builds. Put on one zero, their energies agreed within 0.13 meV per atom in nine of ten, but about one magnetic run in fifty ended in another state."}, "notes": ["A learned potential took the relaxation's first steps, and DFT finished it. No distortion of lower symmetry was looked for, except any that an order of spins or orbitals brings, so the crystal may be unstable against one.", "The hull is built from a list of measured and predicted phases of these elements, in the same method. Most of those were relaxed by a learned potential and then loosely by DFT, which in a few left the potential's cell as it was.", "The states at the Fermi level are averaged over about 0.1 eV.", "A label such as Ba1 counts that element's sites, in the structure's order.", "The formation energy is relative to bcc Ba, fcc Sr (ferromagnetic in r²SCAN, unlike the real metal; the moments lower that metal by about 8 meV per Sr atom) and fcc Ca."], "caution": "Some of these results are doubtful; see the notes after them.", "values": {"formation_energy_eV_per_atom": 0.021, "energy_above_hull_meV_per_atom": 35, "cohesive_energy_eV_per_atom": 1.96, "band_gap_eV": 0.0, "states_at_fermi_level_per_eV_per_atom": 0.63, "unenhanced_sommerfeld_coefficient_mJ_per_K2_per_mol_of_atoms": 1.49, "density_g_per_cm3": 2.81, "volume_Å3_per_atom": 56.28, "magnetic_order": "antiferromagnetic", "kind_of_order_is_decided_in_this_method": true, "net_moment_μB_per_formula_unit": 0.0, "dimensions_of_bonding": 3, "is_polar": false, "nearest_neighbours_Å": {"Ba–Ca": 3.99, "Ba–Ba": 4.03, "Sr–Sr": 4.14}, "neighbours": {"Ba1": "4 Ba (2 at 4.03 and 2 at 4.14 Å), 4 Ca at 4.37 Å and 4 Sr at 4.63 Å [cuboctahedron]", "Ba2": "3 Ca (1 at 3.99 and 2 at 4.21 Å), 4 Ba (1 at 4.03, 1 at 4.06 and 2 at 4.14 Å) and 4 Sr (2 at 4.44 and 2 at 4.62 Å)", "Sr": "4 Sr (2 at 4.14 and 2 at 4.30 Å), 3 Ca (1 at 4.24 and 2 at 4.34 Å) and 6 Ba (2 at 4.44, 2 at 4.62 and 2 at 4.63 Å)", "Ca": "5 Ba (1 at 3.99, 2 at 4.21 and 2 at 4.37 Å), 2 Ca at 4.14 Å and 3 Sr (1 at 4.24 and 2 at 4.34 Å)"}, "lowest_mixture_of_other_formulas": [{"formula": "Ba13Sr2", "space_group": "P-1", "share_of_atoms": 0.494, "formation_energy_eV_per_atom": -0.022, "structure_is_from": "Alexandria"}, {"formula": "Sr2Ca", "space_group": "P-3m1", "share_of_atoms": 0.33, "formation_energy_eV_per_atom": -0.01, "structure_is_from": "our own calculations"}, {"formula": "Ca", "share_of_atoms": 0.176}], "energy_above_that_mixture_meV_per_atom": 35}, "structure": {"cell": {"a": 20.536, "b": 4.135, "c": 10.612, "beta": 119.03}, "sites": [["Ba", "2a", 0, 0, 0], ["Ba", "4i", 0.0756, 0, 0.4288], ["Sr", "4i", 0.3487, 0, 0.153], ["Ca", "4i", 0.2929, 0, 0.7122]], "relaxed_in": "r²SCAN", "before_relaxation": {"source": "a calculated one from the Alexandria database", "space_group": "C2/m", "cell": {"a": 20.026, "b": 4.115, "c": 10.59, "beta": 118.76}, "sites": [["Ba", "2a", 0, 0, 0], ["Ba", "4i", 0.0772, 0, 0.4316], ["Sr", "4i", 0.3519, 0, 0.1555], ["Ca", "4i", 0.2926, 0, 0.7127]]}}, "notes_on_the_results": {"notes": ["Another structure of this formula, one from Alexandria in space group C2/m too but with its atoms arranged differently, lies 19 meV per atom below the crystal. That structure has a formation energy of 0.002 eV per atom and 57.1 Å³ per atom, and is listed with 7 atoms in its primitive cell. On its own mesh of k-points, that structure's gap is zero in r²SCAN.", "Only some starts reach its moments, and DFT often gives such a metal moments that the real one lacks, so this one's may not be real."]}, "run_times": {"relaxation_and_ground_state": ["The learned potential PET-MAD, first guess at the structure, which DFT may not use (7 atoms): 10 s on 4 vCPUs (AMD EPYC).", "r²SCAN single point, 6 runs (7 atoms): from 19 s (80 k-points, light settings) to 2.8 min (96 k-points, spin-polarised, light settings) on 4 vCPUs (Intel Xeon), summing to 11 min.", "r²SCAN single point, 3 runs (14 atoms, spin-polarised, light settings): from 35 s (40 k-points) to 47 s (48 k-points) on 16 vCPUs (Intel Xeon), summing to 2.0 min.", "r²SCAN relaxation, 6 runs: from 9 s (7 atoms, 108 k-points, 5 steps) to 10 min (14 atoms, 144 k-points, spin-polarised, 6 steps) on 16 vCPUs, summing to 15 min.", "r²SCAN single point with band energies (14 atoms, 144 k-points, bands at 131 k-points, spin-polarised): 2.5 min on 16 vCPUs (Intel Xeon).", "Together these used 5.9 vCPU-hours."]}}